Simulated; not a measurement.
{"formula": "Zr6Fe2In", "space_group": "Immm", "property": "Bader charges", "method": {"name": "r²SCAN, with Bader's analysis of the density", "program": "our DFT code", "known_error": "In our tests on over 100 crystals, our DFT code's and VASP's mean charges of an element differed by 0.01 e in the median, and by about 0.3 e at most, in perchlorates, where our DFT code's match a calculation with all the electrons."}, "notes": ["Sites are numbered by element in the order of the structure's list, and are given only where an element's atoms differ by 0.05 e or more.", "A Bader charge is not an oxidation state: in a salt it's usually smaller, and in an alloy it also counts how the atoms share the space.", "Our own script averages the atoms' charges, and gives any maximum of the density on a bond between two like atoms of a non-metal or metalloid to those atoms.", "Electrons between the atoms, as in an electride, count as an atom's unless the density has a maximum there.", "The remaining notes are on the crystal's structure and ground state.", "r²SCAN puts the magnetic metals Cr, Fe and Co too low in energy beside many of their compounds, so one that has been made can seem unstable, most of all where that element is among its competing phases.", "r²SCAN can give a metal moments that are too large, or that the real one lacks, and can choose the wrong order."], "structure": {"cell": {"a": 8.533, "b": 8.75, "c": 10.023}, "sites": [["Zr", "8l", 0, 0.2946, 0.2388], ["Zr", "8m", 0.189, 0, 0.1731], ["Zr", "8n", 0.2983, 0.3083, 0], ["Fe", "4g", 0, 0.1666, 0], ["Fe", "4i", 0, 0, 0.3776], ["In", "2b", 0, 0.5, 0.5], ["In", "2d", 0.5, 0, 0.5]], "relaxed_in": "r²SCAN", "starting_structure": "a calculated one from the Alexandria database"}, "values": {"mean_charges_e": {"Zr": 0.88, "Fe": -1.88, "In": -1.53}, "charges_of_unlike_sites_e": {"Zr1": 0.73, "Zr2": 0.86, "Zr3": 1.05, "Fe1": -1.79, "Fe2": -1.97, "In1": -1.73, "In2": -1.34}, "mean_basin_volumes_Å3": {"Zr": 19.1, "Fe": 21.5, "In": 29.3}}, "ground_state": {"method": "r²SCAN", "program": "our DFT code", "energy_above_hull_meV_per_atom": 136, "magnetic_order": "antiferromagnetic"}, "run_times": {"this_property": ["Our DFT code, r²SCAN single point with Bader charges (36 atoms, 128 k-points, spin-polarised): 11 min on 16 vCPUs (Intel Xeon)."]}}